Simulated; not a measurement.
{"formula": "Ti4ON", "space_group": "I4_1md", "property": "Bader charges", "method": {"name": "r²SCAN, with Bader's analysis of the density", "program": "our DFT code", "known_error": "In our tests on over 100 crystals, our DFT code's and VASP's mean charges of an element differed by 0.01 e in the median, and by about 0.3 e at most, in perchlorates, where our DFT code's match a calculation with all the electrons."}, "notes": ["Sites are numbered by element in the order of the structure's list, and are given only where an element's atoms differ by 0.05 e or more.", "A Bader charge is not an oxidation state: in a salt it's usually smaller, and in an alloy it also counts how the atoms share the space.", "Our own script averages the atoms' charges, and gives any maximum of the density on a bond between two like atoms of a non-metal or metalloid to those atoms.", "Electrons between the atoms, as in an electride, count as an atom's unless the density has a maximum there."], "structure": {"cell": {"a": 6.984, "c": 6.018}, "sites": [["Ti", "8b", 0, 0.2054, 0], ["Ti", "8b", 0, 0.2056, 0.4945], ["O", "4a", 0, 0, 0.7482], ["N", "4a", 0, 0, 0.2459]], "relaxed_in": "r²SCAN", "starting_structure": "a calculated one from the Alexandria database"}, "values": {"mean_charges_e": {"Ti": 0.89, "O": -1.52, "N": -2.03}, "charges_of_unlike_sites_e": {"Ti1": 0.83, "Ti2": 0.94}, "mean_basin_volumes_Å3": {"Ti": 13.0, "O": 9.7, "N": 11.6}}, "ground_state": {"method": "r²SCAN", "program": "our DFT code", "energy_above_hull_meV_per_atom": 23, "magnetic_order": "none"}, "run_times": {"this_property": ["Our DFT code, r²SCAN single point with Bader charges (12 atoms, 576 k-points): 30 s on 4 vCPUs (AMD EPYC)."]}}